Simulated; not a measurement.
{"formula": "Rb3FeCl5", "space_group": "I422", "property": "magnetic ground state among collinear orders", "method": {"name": "r²SCAN+U+rVV10 (U = 2.5 eV on Fe)", "program": "dft", "known_error": "On oxides and halides with a U in our tests, it told rightly whether a magnet has a net moment or is an antiferromagnet in 158 of 184, missed measured ordered moments by 0.3 μB on average, and gave an order to 10 of 11 that really have none. Its competing phases and elements may have used any of our builds. Put on one zero, their energies agreed within 0.13 meV per atom in nine of ten, but about one magnetic run in fifty ended in another state."}, "notes": ["The moments are spins alone, and a site's is that within a sphere whose radius is about 0.4 of its atom's shortest bond.", "A label such as Cl2 counts that element's sites, in the structure's order.", "In our tests on five chlorides and bromides, the gap in r²SCAN with a U was up to 1.5 eV too narrow.", "With a U, an order of the d orbitals can distort a crystal far more than it really does."], "caution": "Some of these results are doubtful; see the notes after them.", "values": {"magnetic_order": "antiferromagnetic", "kind_of_order_is_decided_in_this_method": false, "net_moment_μB_per_formula_unit": 0.0, "site_moments_μB": {"Fe": [3.48, -3.48], "Cl2": [0.04, -0.04]}, "list_of_orders": [{"order": "the ground state's order (spins opposed in all of the Fe–Fe pairs at 6.10 Å and all at 7.16 Å)", "energy_meV_per_magnetic_atom": -0.1}, {"order": "spins opposed in half of the Fe–Fe pairs at 6.10 Å and all at 7.16 Å", "energy_meV_per_magnetic_atom": -0.1}, {"order": "spins opposed in none of the Fe–Fe pairs at 6.10 Å and all at 7.16 Å", "energy_meV_per_magnetic_atom": -0.1}, {"order": "spins opposed in half of the Fe–Fe pairs at 6.10 Å and half at 7.16 Å", "energy_meV_per_magnetic_atom": -0.1}, {"order": "parallel spins", "energy_meV_per_magnetic_atom": 0}]}, "structure": {"cell": {"a": 8.626, "c": 14.311}, "sites": [["Rb", "2a", 0, 0, 0], ["Rb", "2b", 0, 0, 0.5], ["Rb", "8j", 0.1579, 0.6579, 0.25], ["Fe", "4c", 0, 0.5, 0], ["Cl", "4e", 0, 0, 0.2437], ["Cl", "16k", 0.1448, 0.3452, 0.4021]], "relaxed_in": "r²SCAN+U+rVV10 (U = 2.5 eV on Fe)", "starting_structure": "a calculated one from the Materials Project"}, "ground_state": {"method": "r²SCAN+U+rVV10", "program": "dft", "energy_above_hull_meV_per_atom": 15}, "notes_on_the_results": {"notes": ["By their coarse meshes of k-points, the list's energies can be several meV off.", "The lowest orders that were compared lie within 1 meV per magnetic atom of each other, so in this method the crystal would order only below about 10 K, if at all, unless other pairs of spins couple more strongly.", "The crystal's relaxation began in space group I4/mcm with 18 atoms in the primitive cell, and didn't keep that symmetry.", "The magnetic order is undecided, since the lowest states are too close to rank with confidence. One of them has a net moment of 4.0 μB per formula unit, and the values are for another. Spins are opposed in all of the Fe–Fe pairs at 6.10 Å and in all at 7.16 Å. The spins form alternating (101) layers, 3.7 Å apart. With its spins parallel, the net moment is 4.00 μB per formula unit, which counts the spin outside the spheres too.", "This is the lowest state found from eight collinear starts. The list's distances and energies, per Fe, are from rougher runs with fewer k-points, on the structure relaxed from parallel spins. With the full k-points, and relaxed only where that promised a gain, this state lies 0.1 meV per Fe below parallel spins. Relaxing this order promised next to no gain, so its structure is the one to which the parallel start relaxed. The gap depends on the order: in r²SCAN+U+rVV10 and on the same k-points, another state, with a net moment of 4.0 μB per formula unit, has a gap that is 0.05 eV narrower. The list leaves out further states, from 0.0 up.", "The electrons with a U may settle in several states, and this is the lowest that a search found in this cell. The orbitals with a U have less symmetry than the starting structure, and the atoms were free to follow. A run that starts from free atoms' orbitals, with high parallel spins, ends instead in another insulating state. That lies 5 meV per atom above the lowest state that a search of the orbitals finds, with both on a starting guess that a learned potential had relaxed and DFT hadn't."]}}